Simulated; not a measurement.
{"formula": "Fe5B2P", "space_group": "I4/mcm", "property": "vacancy", "of": {"defect": "B vacancy", "charge": 0}, "method": {"name": "r²SCAN supercell, relaxed in a fixed cell", "program": "dft", "known_error": "In 25 pure metals the vacancy's energy was 0.3 eV from the measured one on average and up to 1.1 eV off; no alloy or metallic compound was checked, and of magnetic compounds only two oxides, whose O vacancies were 0.3 and 0.9 eV too high."}, "notes": ["It is in a ferromagnetic supercell of 80 atoms that repeats every 10.1 Å.", "In the compound the chemical potential of B is at most its element's, and wherever it is lower, the vacancy costs less by as much.", "The remaining notes are on the crystal's structure and ground state.", "r²SCAN can give a metal moments that are too large, or that the real one lacks, and can choose the wrong order."], "values": {"formation_energy_with_its_atom_put_in_its_element_eV": 1.1, "the_same_with_no_atom_moved_eV": 1.2, "element_as": "α-rhombohedral B (space group R-3m)", "change_of_net_moment_muB": 1.1}, "structure": {"cell": {"a": 5.491, "c": 10.279}, "sites": [["Fe", "4c", 0, 0, 0], ["Fe", "16l", 0.1705, 0.6705, 0.1389], ["B", "8h", 0.3837, 0.8837, 0], ["P", "4a", 0, 0, 0.25]], "relaxed_in": "r²SCAN", "starting_structure": "a measured one from the Crystallography Open Database"}, "ground_state": {"method": "r²SCAN", "program": "dft", "energy_above_hull_meV_per_atom": 0, "magnetic_order": "ferromagnetic"}, "notes_on_the_results": {"notes": ["Relaxing moves the nearest atoms: 1 B by under 0.01 Å; 4 Fe by 0.02 Å inwards.", "A learned potential (PET-OMat) gave DFT its first guess, and found no other low minimum by pushing the atoms around this vacancy."]}, "run_times": {"this_property": ["The learned potential PET-OMat, relaxations of a supercell with a vacancy (79 atoms, 1 defect position): 30 s on 16 vCPUs (AMD EPYC).", "r²SCAN relaxation in a fixed cell, 2 runs (3×3×3 k-mesh, spin-polarised, 4 steps): 97 s (80 atoms) and 4.1 min (79 atoms) on 16 vCPUs.", "r²SCAN single point, 3 runs (spin-polarised): from 1.8 min (16 atoms, 960 k-points) to 8.7 min (79 atoms, 192 k-points) on 16 vCPUs, summing to 13 min.", "r²SCAN single point (16 atoms, 135 k-points, spin-polarised): 26 s on 4 vCPUs (Intel Xeon).", "Together these used 5.1 vCPU-hours.", "Its runs, timed or not, include those on the perfect crystal, but not any shared ones behind its element's energy."]}}